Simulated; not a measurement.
{"formula": "Li2AuSb", "space_group": "F-43m", "property": "Bader charges", "method": {"name": "r²SCAN, with Bader's analysis of the density", "program": "our DFT code", "known_error": "In our tests on over 100 crystals, our DFT code's and VASP's mean charges of an element differed by 0.01 e in the median, and by about 0.3 e at most, in perchlorates, where our DFT code's match a calculation with all the electrons."}, "notes": ["A Bader charge is not an oxidation state: in a salt it's usually smaller, and in an alloy it also counts how the atoms share the space.", "Our own script averages the atoms' charges, and gives any maximum of the density on a bond between two like atoms of a non-metal or metalloid to those atoms.", "Electrons between the atoms, as in an electride, count as an atom's unless the density has a maximum there.", "The values leave out spin–orbit coupling."], "caution": "The crystal's structure or ground state is in some doubt; see the notes after the results.", "values": {"mean_charges_e": {"Li": 0.88, "Au": -1.11, "Sb": -0.64}, "mean_basin_volumes_Å3": {"Li": 3.8, "Au": 30.3, "Sb": 32.5}}, "structure": {"cell": {"a": 6.554}, "sites": [["Li", "4a", 0, 0, 0], ["Li", "4c", 0.25, 0.25, 0.25], ["Au", "4b", 0.5, 0.5, 0.5], ["Sb", "4d", 0.75, 0.75, 0.75]], "relaxed_in": "r²SCAN", "starting_structure": "a measured one from the Crystallography Open Database"}, "ground_state": {"method": "r²SCAN", "program": "our DFT code", "energy_above_hull_meV_per_atom": 6, "magnetic_order": "none"}, "notes_on_the_results": {"notes": ["The remaining notes are on the crystal's structure and ground state.", "Its volume ends 5% larger than in the measured structure from which it began, which is beyond the usual error.", "Learned potentials relaxed some other structures of this formula and put them higher, and DFT didn't calculate them, so one may still be lower."]}, "run_times": {"this_property": ["Our DFT code, r²SCAN single point with Bader charges (4 atoms, 14×14×14 k-mesh): 7 s on 4 vCPUs (AMD EPYC)."]}}